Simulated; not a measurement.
{"formula": "Ba7Ag(BO3)6", "space_group": "P-1", "property": "shifts of the vibrations at Γ with pressure", "method": {"name": "harmonic modes at Γ, from force constants by displacements in r²SCAN, in cells with 1% less and more volume, with the shape and atoms relaxed, in the same magnetic order", "program": "The DFT code, with our own scripts for the modes and their slopes", "known_error": "We haven't tested a magnet's slopes against measurement, but in 14 insulators without moments, half of 62 measured slopes, all under 10 cm⁻¹ per GPa, were met within 0.4."}, "notes": ["A Grüneisen parameter is −d ln ν/d ln V, and a slope is that times the frequency over the bulk modulus, both at zero pressure and 0 K.", "In our tests, two codes' Grüneisen parameters differed by up to 0.15 for lines above 170 cm⁻¹, and mostly by up to 0.4 for those from 90 to 150, and none under 90 was compared. For a line near 90 cm⁻¹ that pressure softens fast, they were −5.9 and −4.4.", "Polar modes are taken at their transverse frequencies.", "The cell's angles change too, so the axes' changes needn't add up to the volume's.", "The remaining notes are on the crystal's structure and ground state.", "r²SCAN can choose the wrong magnetic order, or give one to a crystal that really has none."], "caution": "The crystal's structure or ground state is in some doubt; see the notes after the results.", "values": {"highest_mode_slope_cm-1_per_GPa": 4.9, "highest_mode_gruneisen_parameter": 0.22, "least_gruneisen_parameter_of_modes_from_50_cm-1": -0.08, "modes": [{"frequency_cm-1": 51, "symmetry": "Au", "allowed_in": "infrared", "gruneisen_parameter": 0.5, "slope_cm-1_per_GPa": 0.4, "kinetic_energy_and_motion": "Ba 84%"}, {"frequency_cm-1": 61, "symmetry": "Au", "allowed_in": "infrared", "gruneisen_parameter": 1.3, "slope_cm-1_per_GPa": 1.3, "kinetic_energy_and_motion": "Ba 87%"}, {"frequency_cm-1": 63, "symmetry": "Ag", "allowed_in": "Raman", "gruneisen_parameter": 3.2, "slope_cm-1_per_GPa": 3.4, "kinetic_energy_and_motion": "Ba 86%"}, {"frequency_cm-1": 67, "symmetry": "Ag", "allowed_in": "Raman", "gruneisen_parameter": 2.1, "slope_cm-1_per_GPa": 2.4, "kinetic_energy_and_motion": "Ba 88%"}, {"frequency_cm-1": 68, "symmetry": "Au", "allowed_in": "infrared", "gruneisen_parameter": 1.7, "slope_cm-1_per_GPa": 1.9, "kinetic_energy_and_motion": "Ba 90%"}, {"frequency_cm-1": 71, "symmetry": "Ag", "allowed_in": "Raman", "gruneisen_parameter": 1.4, "slope_cm-1_per_GPa": 1.7, "kinetic_energy_and_motion": "Ba 96%"}, {"frequency_cm-1": 76, "symmetry": "Au", "allowed_in": "infrared", "gruneisen_parameter": 1.4, "slope_cm-1_per_GPa": 1.9, "kinetic_energy_and_motion": "Ba 90%"}, {"frequency_cm-1": 77, "symmetry": "Ag", "allowed_in": "Raman", "gruneisen_parameter": 1.0, "slope_cm-1_per_GPa": 1.3, "kinetic_energy_and_motion": "Ba 82%, O 16%"}, {"frequency_cm-1": 82, "symmetry": "Au", "allowed_in": "infrared", "gruneisen_parameter": 1.2, "slope_cm-1_per_GPa": 1.7, "kinetic_energy_and_motion": "Ba 87%"}, {"frequency_cm-1": 86, "symmetry": "Au", "allowed_in": "infrared", "gruneisen_parameter": 1.2, "slope_cm-1_per_GPa": 1.8, "kinetic_energy_and_motion": "Ba 86%"}, {"frequency_cm-1": 89, "symmetry": "Ag", "allowed_in": "Raman", "gruneisen_parameter": 1.9, "slope_cm-1_per_GPa": 2.8, "kinetic_energy_and_motion": "Ba 88%"}, {"frequency_cm-1": 95, "symmetry": "Ag", "allowed_in": "Raman", "gruneisen_parameter": 1.6, "slope_cm-1_per_GPa": 2.6, "kinetic_energy_and_motion": "Ba 88%"}, {"frequency_cm-1": 99, "symmetry": "Ag", "allowed_in": "Raman", "gruneisen_parameter": 1.7, "slope_cm-1_per_GPa": 2.9, "kinetic_energy_and_motion": "Ba 89%"}, {"frequency_cm-1": 99, "symmetry": "Au", "allowed_in": "infrared", "gruneisen_parameter": 2.3, "slope_cm-1_per_GPa": 3.9, "kinetic_energy_and_motion": "Ba 81%"}, {"frequency_cm-1": 108, "symmetry": "Au", "allowed_in": "infrared", "gruneisen_parameter": 1.5, "slope_cm-1_per_GPa": 2.8, "kinetic_energy_and_motion": "Ba 71%, O 16%"}, {"frequency_cm-1": 109, "symmetry": "Au", "allowed_in": "infrared", "gruneisen_parameter": 1.6, "slope_cm-1_per_GPa": 3.0, "kinetic_energy_and_motion": "Ba 72%, O 15%"}, {"frequency_cm-1": 112, "symmetry": "Ag", "allowed_in": "Raman", "gruneisen_parameter": 1.2, "slope_cm-1_per_GPa": 2.3, "kinetic_energy_and_motion": "Ba 53%, O 41%"}, {"frequency_cm-1": 120, "symmetry": "Au", "allowed_in": "infrared", "gruneisen_parameter": 2.0, "slope_cm-1_per_GPa": 4.1, "kinetic_energy_and_motion": "Ag 44%, O 26%, Ba 26%"}, {"frequency_cm-1": 125, "symmetry": "Ag", "allowed_in": "Raman", "gruneisen_parameter": 1.3, "slope_cm-1_per_GPa": 2.8, "kinetic_energy_and_motion": "Ba 87%"}, {"frequency_cm-1": 128, "symmetry": "Au", "allowed_in": "infrared", "gruneisen_parameter": 1.8, "slope_cm-1_per_GPa": 3.9, "kinetic_energy_and_motion": "Ag 37%, Ba 35%, O 27%"}, {"frequency_cm-1": 130, "symmetry": "Au", "allowed_in": "infrared", "gruneisen_parameter": 2.0, "slope_cm-1_per_GPa": 4.5, "kinetic_energy_and_motion": "Ba 43%, Ag 30%, O 25%"}, {"frequency_cm-1": 135, "symmetry": "Ag", "allowed_in": "Raman", "gruneisen_parameter": 2.2, "slope_cm-1_per_GPa": 5.0, "kinetic_energy_and_motion": "Ba 57%, O 40%"}, {"frequency_cm-1": 142, "symmetry": "Ag", "allowed_in": "Raman", "gruneisen_parameter": 2.3, "slope_cm-1_per_GPa": 5.6, "kinetic_energy_and_motion": "O 75%; shifts BO₃ groups"}, {"frequency_cm-1": 149, "symmetry": "Ag", "allowed_in": "Raman", "gruneisen_parameter": 1.6, "slope_cm-1_per_GPa": 3.9, "kinetic_energy_and_motion": "O 78%; shifts BO₃ groups"}, {"frequency_cm-1": 152, "symmetry": "Au", "allowed_in": "infrared", "gruneisen_parameter": 2.4, "slope_cm-1_per_GPa": 6.2, "kinetic_energy_and_motion": "O 60%, Ba 32%"}, {"frequency_cm-1": 153, "symmetry": "Au", "allowed_in": "infrared", "gruneisen_parameter": 3.5, "slope_cm-1_per_GPa": 9.0, "kinetic_energy_and_motion": "O 65%"}, {"frequency_cm-1": 159, "symmetry": "Ag", "allowed_in": "Raman", "gruneisen_parameter": 1.4, "slope_cm-1_per_GPa": 3.7, "kinetic_energy_and_motion": "O 79%; shifts BO₃ groups"}, {"frequency_cm-1": 167, "symmetry": "Au", "allowed_in": "infrared", "gruneisen_parameter": 1.9, "slope_cm-1_per_GPa": 5.2, "kinetic_energy_and_motion": "O 68%"}, {"frequency_cm-1": 176, "symmetry": "Au", "allowed_in": "infrared", "gruneisen_parameter": 1.73, "slope_cm-1_per_GPa": 5.1, "kinetic_energy_and_motion": "O 76%"}, {"frequency_cm-1": 177, "symmetry": "Ag", "allowed_in": "Raman", "gruneisen_parameter": 1.99, "slope_cm-1_per_GPa": 5.9, "kinetic_energy_and_motion": "O 84%"}, {"frequency_cm-1": 182, "symmetry": "Au", "allowed_in": "infrared", "gruneisen_parameter": 2.33, "slope_cm-1_per_GPa": 7.2, "kinetic_energy_and_motion": "O 77%; shifts BO₃ groups"}, {"frequency_cm-1": 186, "symmetry": "Ag", "allowed_in": "Raman", "gruneisen_parameter": 1.89, "slope_cm-1_per_GPa": 5.9, "kinetic_energy_and_motion": "O 91%; turns BO₃ groups"}, {"frequency_cm-1": 186, "symmetry": "Au", "allowed_in": "infrared", "gruneisen_parameter": 1.71, "slope_cm-1_per_GPa": 5.4, "kinetic_energy_and_motion": "O 83%; shifts BO₃ groups"}, {"frequency_cm-1": 193, "symmetry": "Au", "allowed_in": "infrared", "gruneisen_parameter": 1.94, "slope_cm-1_per_GPa": 6.3, "kinetic_energy_and_motion": "O 81%; shifts BO₃ groups"}, {"frequency_cm-1": 194, "symmetry": "Ag", "allowed_in": "Raman", "gruneisen_parameter": 1.81, "slope_cm-1_per_GPa": 5.9, "kinetic_energy_and_motion": "O 92%; turns BO₃ groups"}, {"frequency_cm-1": 200, "symmetry": "Ag", "allowed_in": "Raman", "gruneisen_parameter": 1.53, "slope_cm-1_per_GPa": 5.2, "kinetic_energy_and_motion": "O 89%; turns BO₃ groups"}, {"frequency_cm-1": 214, "symmetry": "Au", "allowed_in": "infrared", "gruneisen_parameter": 2.13, "slope_cm-1_per_GPa": 7.7, "kinetic_energy_and_motion": "O 88%; turns BO₃ groups"}, {"frequency_cm-1": 219, "symmetry": "Ag", "allowed_in": "Raman", "gruneisen_parameter": 1.8, "slope_cm-1_per_GPa": 6.7, "kinetic_energy_and_motion": "O 83%; shifts BO₃ groups"}, {"frequency_cm-1": 220, "symmetry": "Au", "allowed_in": "infrared", "gruneisen_parameter": 1.85, "slope_cm-1_per_GPa": 6.9, "kinetic_energy_and_motion": "O 84%; turns BO₃ groups"}, {"frequency_cm-1": 223, "symmetry": "Ag", "allowed_in": "Raman", "gruneisen_parameter": 1.84, "slope_cm-1_per_GPa": 6.9, "kinetic_energy_and_motion": "O 87%"}, {"frequency_cm-1": 224, "symmetry": "Ag", "allowed_in": "Raman", "gruneisen_parameter": 1.95, "slope_cm-1_per_GPa": 7.4, "kinetic_energy_and_motion": "O 80%; shifts BO₃ groups"}, {"frequency_cm-1": 231, "symmetry": "Au", "allowed_in": "infrared", "gruneisen_parameter": 2.96, "slope_cm-1_per_GPa": 11.6, "kinetic_energy_and_motion": "O 84%; turns BO₃ groups"}, {"frequency_cm-1": 233, "symmetry": "Ag", "allowed_in": "Raman", "gruneisen_parameter": 1.54, "slope_cm-1_per_GPa": 6.1, "kinetic_energy_and_motion": "O 89%; turns BO₃ groups"}, {"frequency_cm-1": 243, "symmetry": "Au", "allowed_in": "infrared", "gruneisen_parameter": 1.61, "slope_cm-1_per_GPa": 6.6, "kinetic_energy_and_motion": "O 83%; turns BO₃ groups"}, {"frequency_cm-1": 244, "symmetry": "Ag", "allowed_in": "Raman", "gruneisen_parameter": 1.85, "slope_cm-1_per_GPa": 7.7, "kinetic_energy_and_motion": "O 88%"}, {"frequency_cm-1": 247, "symmetry": "Au", "allowed_in": "infrared", "gruneisen_parameter": 1.85, "slope_cm-1_per_GPa": 7.7, "kinetic_energy_and_motion": "O 81%"}, {"frequency_cm-1": 253, "symmetry": "Ag", "allowed_in": "Raman", "gruneisen_parameter": 1.36, "slope_cm-1_per_GPa": 5.8, "kinetic_energy_and_motion": "O 85%; shifts BO₃ groups"}, {"frequency_cm-1": 258, "symmetry": "Au", "allowed_in": "infrared", "gruneisen_parameter": 1.64, "slope_cm-1_per_GPa": 7.1, "kinetic_energy_and_motion": "O 89%; turns BO₃ groups"}, {"frequency_cm-1": 263, "symmetry": "Ag", "allowed_in": "Raman", "gruneisen_parameter": 1.79, "slope_cm-1_per_GPa": 8.0, "kinetic_energy_and_motion": "O 87%"}, {"frequency_cm-1": 266, "symmetry": "Ag", "allowed_in": "Raman", "gruneisen_parameter": 1.28, "slope_cm-1_per_GPa": 5.8, "kinetic_energy_and_motion": "O 94%; turns BO₃ groups"}, {"frequency_cm-1": 271, "symmetry": "Au", "allowed_in": "infrared", "gruneisen_parameter": 1.34, "slope_cm-1_per_GPa": 6.1, "kinetic_energy_and_motion": "O 82%; shifts BO₃ groups"}, {"frequency_cm-1": 273, "symmetry": "Au", "allowed_in": "infrared", "gruneisen_parameter": 2.01, "slope_cm-1_per_GPa": 9.3, "kinetic_energy_and_motion": "O 81%; turns BO₃ groups"}, {"frequency_cm-1": 274, "symmetry": "Ag", "allowed_in": "Raman", "gruneisen_parameter": 1.2, "slope_cm-1_per_GPa": 5.6, "kinetic_energy_and_motion": "O 92%; turns BO₃ groups"}, {"frequency_cm-1": 285, "symmetry": "Au", "allowed_in": "infrared", "gruneisen_parameter": 1.0, "slope_cm-1_per_GPa": 4.8, "kinetic_energy_and_motion": "O 81%; shifts BO₃ groups"}, {"frequency_cm-1": 320, "symmetry": "Ag", "allowed_in": "Raman", "gruneisen_parameter": 1.8, "slope_cm-1_per_GPa": 9.7, "kinetic_energy_and_motion": "O 91%; turns BO₃ groups"}, {"frequency_cm-1": 321, "symmetry": "Au", "allowed_in": "infrared", "gruneisen_parameter": 0.89, "slope_cm-1_per_GPa": 4.8, "kinetic_energy_and_motion": "O 74%, Ag 19%"}, {"frequency_cm-1": 343, "symmetry": "Au", "allowed_in": "infrared", "gruneisen_parameter": 0.67, "slope_cm-1_per_GPa": 3.9, "kinetic_energy_and_motion": "O 66%, Ag 28%"}, {"frequency_cm-1": 484, "symmetry": "Au", "allowed_in": "infrared", "gruneisen_parameter": 0.91, "slope_cm-1_per_GPa": 7.5, "kinetic_energy_and_motion": "O 88%; bends BO₃ groups"}, {"frequency_cm-1": 496, "symmetry": "Ag", "allowed_in": "Raman", "gruneisen_parameter": 0.98, "slope_cm-1_per_GPa": 8.2, "kinetic_energy_and_motion": "O 88%; bends BO₃ groups"}, {"frequency_cm-1": 536, "symmetry": "Ag", "allowed_in": "Raman", "gruneisen_parameter": 0.25, "slope_cm-1_per_GPa": 2.2, "kinetic_energy_and_motion": "O 91%; bends BO₃ groups"}, {"frequency_cm-1": 544, "symmetry": "Au", "allowed_in": "infrared", "gruneisen_parameter": 1.01, "slope_cm-1_per_GPa": 9.3, "kinetic_energy_and_motion": "O 90%; bends BO₃ groups"}, {"frequency_cm-1": 546, "symmetry": "Ag", "allowed_in": "Raman", "gruneisen_parameter": 0.21, "slope_cm-1_per_GPa": 1.9, "kinetic_energy_and_motion": "O 92%; bends BO₃ groups"}, {"frequency_cm-1": 551, "symmetry": "Ag", "allowed_in": "Raman", "gruneisen_parameter": 0.87, "slope_cm-1_per_GPa": 8.1, "kinetic_energy_and_motion": "O 90%; bends BO₃ groups"}, {"frequency_cm-1": 560, "symmetry": "Au", "allowed_in": "infrared", "gruneisen_parameter": 0.3, "slope_cm-1_per_GPa": 2.8, "kinetic_energy_and_motion": "O 91%; bends BO₃ groups"}, {"frequency_cm-1": 570, "symmetry": "Au", "allowed_in": "infrared", "gruneisen_parameter": 0.33, "slope_cm-1_per_GPa": 3.2, "kinetic_energy_and_motion": "O 92%; bends BO₃ groups"}, {"frequency_cm-1": 577, "symmetry": "Ag", "allowed_in": "Raman", "gruneisen_parameter": 0.38, "slope_cm-1_per_GPa": 3.7, "kinetic_energy_and_motion": "O 90%; bends BO₃ groups"}, {"frequency_cm-1": 581, "symmetry": "Ag", "allowed_in": "Raman", "gruneisen_parameter": 0.32, "slope_cm-1_per_GPa": 3.2, "kinetic_energy_and_motion": "O 90%; bends BO₃ groups"}, {"frequency_cm-1": 589, "symmetry": "Au", "allowed_in": "infrared", "gruneisen_parameter": 0.32, "slope_cm-1_per_GPa": 3.2, "kinetic_energy_and_motion": "O 87%; bends BO₃ groups"}, {"frequency_cm-1": 598, "symmetry": "Au", "allowed_in": "infrared", "gruneisen_parameter": 0.32, "slope_cm-1_per_GPa": 3.2, "kinetic_energy_and_motion": "O 86%; bends BO₃ groups"}, {"frequency_cm-1": 717, "symmetry": "Au", "allowed_in": "infrared", "gruneisen_parameter": -0.08, "slope_cm-1_per_GPa": -1.0, "kinetic_energy_and_motion": "B 79%, O 21%; bends BO₃ groups"}, {"frequency_cm-1": 730, "symmetry": "Ag", "allowed_in": "Raman", "gruneisen_parameter": -0.05, "slope_cm-1_per_GPa": -0.6, "kinetic_energy_and_motion": "B 78%, O 22%; bends BO₃ groups"}, {"frequency_cm-1": 735, "symmetry": "Au", "allowed_in": "infrared", "gruneisen_parameter": -0.04, "slope_cm-1_per_GPa": -0.5, "kinetic_energy_and_motion": "B 81%, O 19%; bends BO₃ groups"}, {"frequency_cm-1": 742, "symmetry": "Au", "allowed_in": "infrared", "gruneisen_parameter": -0.06, "slope_cm-1_per_GPa": -0.7, "kinetic_energy_and_motion": "B 80%, O 20%; bends BO₃ groups"}, {"frequency_cm-1": 749, "symmetry": "Ag", "allowed_in": "Raman", "gruneisen_parameter": -0.03, "slope_cm-1_per_GPa": -0.4, "kinetic_energy_and_motion": "B 79%, O 20%; bends BO₃ groups"}, {"frequency_cm-1": 751, "symmetry": "Ag", "allowed_in": "Raman", "gruneisen_parameter": -0.02, "slope_cm-1_per_GPa": -0.3, "kinetic_energy_and_motion": "B 78%, O 22%; bends BO₃ groups"}, {"frequency_cm-1": 859, "symmetry": "Au", "allowed_in": "infrared", "gruneisen_parameter": 0.48, "slope_cm-1_per_GPa": 7.0, "kinetic_energy_and_motion": "O 100%; stretches B–O symmetrically"}, {"frequency_cm-1": 872, "symmetry": "Ag", "allowed_in": "Raman", "gruneisen_parameter": 0.34, "slope_cm-1_per_GPa": 5.0, "kinetic_energy_and_motion": "O 96%; stretches B–O"}, {"frequency_cm-1": 879, "symmetry": "Ag", "allowed_in": "Raman", "gruneisen_parameter": 0.33, "slope_cm-1_per_GPa": 4.9, "kinetic_energy_and_motion": "O 95%; stretches B–O"}, {"frequency_cm-1": 890, "symmetry": "Au", "allowed_in": "infrared", "gruneisen_parameter": 0.36, "slope_cm-1_per_GPa": 5.4, "kinetic_energy_and_motion": "O 96%; stretches B–O"}, {"frequency_cm-1": 891, "symmetry": "Ag", "allowed_in": "Raman", "gruneisen_parameter": 0.09, "slope_cm-1_per_GPa": 1.4, "kinetic_energy_and_motion": "O 98%; stretches B–O symmetrically"}, {"frequency_cm-1": 893, "symmetry": "Au", "allowed_in": "infrared", "gruneisen_parameter": 0.35, "slope_cm-1_per_GPa": 5.3, "kinetic_energy_and_motion": "O 97%; stretches B–O symmetrically"}, {"frequency_cm-1": 1118, "symmetry": "Au", "allowed_in": "infrared", "gruneisen_parameter": 0.43, "slope_cm-1_per_GPa": 8.2, "kinetic_energy_and_motion": "B 70%, O 30%; stretches B–O antisymmetrically"}, {"frequency_cm-1": 1119, "symmetry": "Ag", "allowed_in": "Raman", "gruneisen_parameter": 0.4, "slope_cm-1_per_GPa": 7.5, "kinetic_energy_and_motion": "B 69%, O 31%; stretches B–O antisymmetrically"}, {"frequency_cm-1": 1130, "symmetry": "Au", "allowed_in": "infrared", "gruneisen_parameter": 0.45, "slope_cm-1_per_GPa": 8.6, "kinetic_energy_and_motion": "B 69%, O 31%; stretches B–O antisymmetrically"}, {"frequency_cm-1": 1146, "symmetry": "Ag", "allowed_in": "Raman", "gruneisen_parameter": 0.39, "slope_cm-1_per_GPa": 7.6, "kinetic_energy_and_motion": "B 68%, O 32%; stretches B–O antisymmetrically"}, {"frequency_cm-1": 1173, "symmetry": "Ag", "allowed_in": "Raman", "gruneisen_parameter": 0.18, "slope_cm-1_per_GPa": 3.5, "kinetic_energy_and_motion": "B 71%, O 29%; stretches B–O antisymmetrically"}, {"frequency_cm-1": 1182, "symmetry": "Au", "allowed_in": "infrared", "gruneisen_parameter": 0.02, "slope_cm-1_per_GPa": 0.5, "kinetic_energy_and_motion": "B 71%, O 29%; stretches B–O antisymmetrically"}, {"frequency_cm-1": 1245, "symmetry": "Au", "allowed_in": "infrared", "gruneisen_parameter": 0.36, "slope_cm-1_per_GPa": 7.5, "kinetic_energy_and_motion": "B 71%, O 29%; stretches B–O antisymmetrically"}, {"frequency_cm-1": 1252, "symmetry": "Ag", "allowed_in": "Raman", "gruneisen_parameter": 0.43, "slope_cm-1_per_GPa": 9.1, "kinetic_energy_and_motion": "B 71%, O 29%; stretches B–O antisymmetrically"}, {"frequency_cm-1": 1306, "symmetry": "Au", "allowed_in": "infrared", "gruneisen_parameter": 0.17, "slope_cm-1_per_GPa": 3.8, "kinetic_energy_and_motion": "B 73%, O 27%; stretches B–O antisymmetrically"}, {"frequency_cm-1": 1316, "symmetry": "Ag", "allowed_in": "Raman", "gruneisen_parameter": 0.17, "slope_cm-1_per_GPa": 3.8, "kinetic_energy_and_motion": "B 73%, O 27%; stretches B–O antisymmetrically"}, {"frequency_cm-1": 1322, "symmetry": "Au", "allowed_in": "infrared", "gruneisen_parameter": 0.2, "slope_cm-1_per_GPa": 4.5, "kinetic_energy_and_motion": "B 73%, O 27%; stretches B–O antisymmetrically"}, {"frequency_cm-1": 1326, "symmetry": "Ag", "allowed_in": "Raman", "gruneisen_parameter": 0.22, "slope_cm-1_per_GPa": 4.9, "kinetic_energy_and_motion": "B 74%, O 26%; stretches B–O antisymmetrically"}], "bulk_modulus_GPa": 59, "percent_change_of_axes_for_1_percent_of_volume": {"a": 0.32, "b": 0.35, "c": 0.49}}, "structure": {"cell": {"a": 8.102, "b": 8.13, "c": 8.47, "alpha": 106.38, "beta": 105.25, "gamma": 105.46}, "sites": [["Ag", "1a", 0, 0, 0], ["Ba", "1h", 0.5, 0.5, 0.5], ["Ba", "2i", 0.1569, 0.7754, 0.6682], ["Ba", "2i", 0.2338, 0.3409, 0.8431], ["Ba", "2i", 0.3282, 0.8418, 0.2296], ["B", "2i", 0.1198, 0.4371, 0.1904], ["B", "2i", 0.1933, 0.1127, 0.4607], ["B", "2i", 0.4373, 0.1906, 0.1085], ["O", "2i", 0.0147, 0.7389, 0.9265], ["O", "2i", 0.0562, 0.5484, 0.2925], ["O", "2i", 0.0694, 0.9767, 0.3009], ["O", "2i", 0.1942, 0.2885, 0.5082], ["O", "2i", 0.258, 0.0793, 0.9816], ["O", "2i", 0.2933, 0.4922, 0.19], ["O", "2i", 0.3107, 0.0626, 0.5702], ["O", "2i", 0.4476, 0.7167, 0.9565], ["O", "2i", 0.4905, 0.1916, 0.275]], "relaxed_in": "r²SCAN", "starting_structure": "a guess, made by putting other elements into another crystal's structure, and relaxing or resizing it with learned potentials"}, "ground_state": {"method": "r²SCAN", "program": "dft", "energy_above_hull_meV_per_atom": 13, "magnetic_order": "ferromagnetic", "kind_of_order_is_decided_in_this_method": false}, "notes_on_the_results": {"notes": ["A separate calculation of its harmonic spectrum, by frozen waves, found no imaginary mode at its own wavevectors.", "The remaining notes are on the crystal's structure and ground state.", "The crystal's relaxation began in space group R-3 with 32 atoms in the primitive cell, and didn't keep that symmetry.", "The magnetic order is undecided, since the lowest states are too close to rank with confidence.", "In r²SCAN, a gap as narrow as this crystal's is often half the real one, or less."]}, "run_times": {"this_property": ["r²SCAN relaxation in a fixed cell, 9 runs (32 atoms, 96 k-points, spin-polarised): from 58 s (1 step) to 2.9 min (6 steps) on 16 vCPUs (AMD EPYC), summing to 19 min.", "r²SCAN finite-difference Γ-point phonons with their ground state, 3 runs (32 atoms, 96 k-points, spin-polarised): 90 to 92 min each on 16 vCPUs (Intel Xeon), summing to 4.6 h.", "Together these used 78 vCPU-hours."]}}